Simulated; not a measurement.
{"formula": "YNbO2(TeO3)2", "space_group": "Cmce", "property": "point defect", "of": {"defect": "Te vacancy", "site_is_one_of": [["Te", "8f", 0, 0.1781, 0.1307], ["Te", "8f", 0, 0.1922, 0.3936]]}, "method": {"name": "r²SCAN supercell at one k-point, searched from several starting structures in PBEsol, corrected for its size, and set against HSE06's band edges", "program": "VASP 6.6.1, with our DFT code for the band edges and the permittivity, and pydefect 0.10.1 for the correction", "known_error": "This sort of defect wasn't checked systematically, but donors' levels deeper than 0.1 eV were 0.4 eV from measured ones on average, and anion vacancies' 0.6 eV; formation energies were 0.5 eV off for Schottky and Frenkel pairs, nearly all in halides, and a like calculation of neutral oxygen vacancies was 0.8 eV off."}, "notes": ["Charges from +2 to −4 were calculated, in a supercell of 192 atoms whose images lie 11.1 Å apart. There, at one mean-value k-point, away from Γ, VASP relaxed 29 defect structures with PBEsol, and then, with r²SCAN, the best at each charge that the defect held. A relaxation stops, often at its first step in the second functional, once it is predicted to gain under 4 meV more in the first or 8 meV in the second, and that gain is counted. One that runs out of steps may have up to 50 meV left. The size correction (after Kumagai and Oba) uses a static permittivity taken as 12 to over 200 by axis. In our DFT code's perturbation theory with r²SCAN a polar vibration is imaginary, at 72i cm⁻¹, so the crystal has no static permittivity of its own, and that vibration is taken as real and very soft.", "Only the nearest neighbours are listed, so longer bonds may be left out.", "The remaining notes are on the crystal's structure and ground state.", "The gap in r²SCAN is typically 20 to 30% too narrow, by our tests."], "caution": "Some of these results are doubtful; see the notes after them.", "values": {"stable_charges": null, "transition_levels": null, "formation_energy_with_fermi_level_at_valence_band_top_eV": null, "formation_energy_with_fermi_level_in_mid_gap_eV": null}, "structure": {"cell": {"a": 7.616, "b": 8.015, "c": 21.968}, "sites": [["Y", "8d", 0.2476, 0, 0], ["Nb", "8e", 0.25, 0.0043, 0.25], ["Te", "8f", 0, 0.1781, 0.1307], ["Te", "8f", 0, 0.1922, 0.3936], ["O", "8e", 0.25, 0.2793, 0.25], ["O", "8f", 0, 0.0153, 0.5645], ["O", "8f", 0, 0.0289, 0.2703], ["O", "8f", 0, 0.0707, 0.0555], ["O", "16g", 0.1858, 0.0403, 0.1605], ["O", "16g", 0.1902, 0.2424, 0.9432]], "relaxed_in": "r²SCAN", "starting_structure": "a calculated one from the Materials Project"}, "ground_state": {"method": "r²SCAN", "program": "our DFT code", "energy_above_hull_meV_per_atom": 0, "magnetic_order": "none"}, "notes_on_the_results": {"notes": ["By its imaginary polar vibration the perfect crystal would distort at 0 K, and these numbers are for the undistorted form.", "The band edges are HSE06's, by our DFT code, 4.0 eV apart. Aligned by the mean electrostatic potential, HSE06's valence-band top lies 0.73 eV below r²SCAN's, and its conduction-band bottom 0.34 eV above r²SCAN's, whose gap is 2.93 eV with the supercell's settings. These values leave out spin–orbit coupling, which hardly changes the ground state's gap. Unless it is said below, a deep level stays put while those edges move, so its depth changes by that edge's shift.", "The defect's levels aren't settled, since at a charge of +2 and −2 a run didn't finish or didn't settle.", "The study goes on without counting those runs of the defect, so none of the numbers below is settled. That leaves no calculated state at a charge of +2, though one there may be stable. It may lie far lower, so any formation energy below may be far too high, and any charge beyond those that were calculated is a guess. Started from the distortion around one of the defect's states, the perfect supercell falls by 0.29 eV in PBEsol, and each state's energy may hold a gain of that kind. As the Fermi level rises through the gap, the defect's charge goes from +1 to −4. (+1/−4) lies 1.20 eV above the valence-band top and 2.80 eV below the conduction-band bottom. It takes more than one electron at once (negative U), and there the charge 0 lies 0.42 eV higher, −1 lies 0.56 eV higher, −2 lies 0.17 eV higher and −3 lies 0.44 eV higher.", "At a charge of −4, one O atom nearby moves 1.0 Å, and then has 1 Te at 1.93 Å and 2 Y at 2.25 Å, while 6 other O atoms move 0.5 to 0.9 Å. At a charge of +1, with one unpaired electron and 93% of the atoms' spin on three O, one O atom nearby moves 1.9 Å, into the empty site, and then has 2 O at 1.32 to 1.39 Å.", "Formation energy, not settled: 2.02 eV with the Fermi level in mid-gap (4.04 eV at the valence-band top and −5.98 eV at the conduction-band bottom), under the conditions of growth that favour the defect most, with a chemical potential, counted from the element at 0 K, of −1.06 eV for Te, in equilibrium with O₂ gas at 1000 K and 1 bar and solid YNbO₄ from the Materials Project. Under the conditions that favour it least, it costs 1.06 eV more. Where the energy is below zero, the defect would form until it had moved the Fermi level.", "At a charge of +1 the defect can capture an electron from the conduction-band bottom, which frees 2.39 eV. Its luminescence isn't settled, since its levels aren't, so these numbers are only for information. The atoms then move, by 4.6 amu^½ Å in mass-weighted distance, and give 1.28 eV to phonons, so the emission peaks at 1.11 eV. Of that relaxation, 0.23 eV is the correction for the cell's size, mostly for the ions' polarisation beyond it. The motion and its forces are only those within the cell. By the forces that set off that motion, the phonons' mean energy is 82 meV, and so the Huang–Rhys factor is 16. That makes the band 0.76 eV wide at half its height in the cold, and 0.79 eV at 300 K. The two states' parabolas cross 0.24 eV up, which is the classical barrier to capture without light. Any error in HSE06's gap passes into these energies. This capture is at the level (+1/0), 1.61 eV above the valence-band top and 2.39 eV below the conduction-band bottom. That isn't among the levels above, since the state at a charge of 0 misses being stable by 0.42 eV where it comes nearest. In that state, one O atom nearby moves 2.0 Å, into the empty site, and then has 2 O at 1.46 Å.", "At a charge of +2 and −2 at least one starting structure didn't settle, or rearranged the whole cell, and is left out. It didn't settle on every site, so a lower one may have been missed. At a charge of −2 or above, the vacancy's holes can bond the anions around it in many ways. So further starting structures brought those anions together, or moved one towards the empty site. The most promising new structures, if any, were also relaxed in r²SCAN, and count where it finds them clearly lower. A still lower one isn't ruled out. Not every starting structure settled in the search for a distortion that traps a hole at a charge of −4, so a lower state at a charge of −3 may have been missed.", "These further numbers aren't settled. At a charge of −3 the search for a trapped hole found one that is bound by 0.60 eV, but without the hole that structure relaxes in PBEsol to 0.12 eV below the counted one at −4. The distortion that traps the hole costs 1.26 eV, so that its light would peak at 2.14 eV."]}, "run_times": {"this_property": ["Our DFT code, r²SCAN single point (48 atoms, 16 k-points): 20 s on 4 vCPUs (Intel Xeon 6975P-C).", "Our DFT code, HSE06 single point (48 atoms, 16 k-points): 2.5 min on 32 vCPUs (Intel Xeon).", "Our DFT code, r²SCAN single point with band energies (48 atoms, 36 k-points, bands at 4 k-points): 58 s on 4 vCPUs (Intel Xeon Platinum 8488C).", "Our DFT code, r²SCAN DFPT Γ-point phonons, permittivity and Born charges with their ground state (48 atoms, 16 k-points, further k-points of its own for the field's response): 9 s on one H100 GPU.", "pydefect, finite-size charge corrections, 32 runs: 6 to 71 s each on 4 vCPUs, summing to 7.7 min.", "Its runs, timed or not, include those on the perfect crystal, and any on an element, but not those behind its hull of competing phases."]}}